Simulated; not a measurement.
{"formula": "Y6N5", "space_group": "C2/m", "property": "Bader charges", "method": {"name": "r²SCAN, with Bader's analysis of the density", "program": "our DFT code", "known_error": "In our tests on over 100 crystals, our DFT code's and VASP's mean charges of an element differed by 0.01 e in the median, and by about 0.3 e at most, in perchlorates, where our DFT code's match a calculation with all the electrons."}, "notes": ["A Bader charge is not an oxidation state: in a salt it's usually smaller, and in an alloy it also counts how the atoms share the space.", "Our own script averages the atoms' charges, and gives any maximum of the density on a bond between two like atoms of a non-metal or metalloid to those atoms.", "Electrons between the atoms, as in an electride, count as an atom's unless the density has a maximum there."], "structure": {"cell": {"a": 6.032, "b": 10.429, "c": 6.03, "beta": 109.64}, "sites": [["Y", "4i", 0.2391, 0, 0.7615], ["Y", "8j", 0.2416, 0.1738, 0.2466], ["N", "2a", 0, 0, 0], ["N", "4g", 0, 0.3318, 0], ["N", "4h", 0, 0.1668, 0.5]], "relaxed_in": "r²SCAN", "starting_structure": "a calculated one from the Alexandria database"}, "values": {"mean_charges_e": {"Y": 1.79, "N": -2.01}, "mean_basin_volumes_Å3": {"Y": 14.7, "N": 16.6}, "electrons_outside_the_atoms_per_formula_unit": 0.7}, "ground_state": {"method": "r²SCAN", "program": "our DFT code", "energy_above_hull_meV_per_atom": 10, "magnetic_order": "none"}, "notes_on_the_results": {"notes": ["The density has maxima away from the nuclei, whose 0.70 electrons per formula unit belong to no atom.", "The basins leave out 4% of the cell, where the density is under 0.001 electrons per bohr³ or belongs to no atom."]}, "run_times": {"this_property": ["Our DFT code, r²SCAN single point with Bader charges (11 atoms, 8×8×8 k-mesh): 10 s on 16 vCPUs (AMD EPYC)."]}}